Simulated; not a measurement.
{"formula": "Bi2SiO5", "space_group": "Cmc2_1", "property": "point defect", "of": {"defect": "interstitial H"}, "method": {"name": "r²SCAN supercell at one k-point, searched from several starting structures in PBEsol, corrected for its size, and set against HSE06's band edges", "program": "VASP 6.6.1, with our DFT code for the band edges and the permittivity, and pydefect 0.10.1 for the correction", "known_error": "Hydrogen's levels were 0.07 eV from measured ones on average in eight semiconductors, though in wide gaps it came out deep where a shallow state is also seen; formation energies were 0.5 eV off for Schottky and Frenkel pairs, nearly all in halides, and a like calculation of neutral oxygen vacancies was 0.8 eV off."}, "notes": ["Charges from +1 to −1 were calculated, in a supercell of 64 atoms whose images lie 9.7 Å apart. There, at one mean-value k-point, away from Γ, VASP relaxed eleven defect structures with PBEsol, and then, with r²SCAN, the best at each charge that the defect held. A relaxation stops, often at its first step in the second functional, once it is predicted to gain under 4 meV more in the first or 8 meV in the second, and that gain is counted. One that runs out of steps may have up to 50 meV left. The size correction (after Kumagai and Oba) uses a static permittivity of 16 to 46 by axis.", "Only its likeliest places were calculated, so a lower one may have been missed. Only the nearest neighbours are listed, so longer bonds may be left out. In such a compound of Bi, HSE06's gap may be too wide as well as too narrow, and the levels' depths err with it. The edges' error also passes into the formation energies of charged states, and of those with a shallow or localised carrier.", "The remaining notes are on the crystal's structure and ground state.", "With spin–orbit coupling a gap in r²SCAN is usually too narrow, so it needn't be nearer the real one than the gap without."], "values": {"host_band_gap_eV": 4.02, "stable_charges": [1, -1], "transition_levels": [{"charges": "+1/-1", "above_valence_band_eV": 3.3, "below_conduction_band_eV": 0.72}], "formation_energy_with_fermi_level_at_valence_band_top_eV": {"+1": -1.41, "-1": 5.19}, "formation_energy_with_fermi_level_in_mid_gap_eV": 0.6, "growth_for_these_energies": {"favours_the_defect": "most", "chemical_potentials_from_elements_at_0_K_eV": {"H": -0.71}, "in_equilibrium_with": ["H₂ gas at 1000 K and 1 bar"]}}, "structure": {"cell": {"a": 15.236, "b": 5.49, "c": 5.34}, "sites": [["Bi", "8b", 0.1654, 0.2186, 0], ["Si", "4a", 0, 0.3223, 0.4382], ["O", "4a", 0, 0.4777, 0.7036], ["O", "8b", 0.0909, 0.1741, 0.4179], ["O", "8b", 0.2512, 0.4864, 0.2248]], "relaxed_in": "r²SCAN", "starting_structure": "a calculated one from the Materials Project"}, "ground_state": {"method": "r²SCAN", "program": "our DFT code", "energy_above_hull_meV_per_atom": 11, "magnetic_order": "none"}, "notes_on_the_results": {"notes": ["Aligned by the mean electrostatic potential, HSE06's valence-band top lies 0.55 eV below r²SCAN's, and its conduction-band bottom 0.20 eV above r²SCAN's, whose gap is 3.27 eV with the supercell's settings. These values leave out spin–orbit coupling, which narrows the ground state's gap by 0.35 eV. Unless it is said below, a deep level stays put while those edges move, so its depth changes by that edge's shift.", "The level (+1/−1) takes more than one electron at once (negative U), and there the charge 0 lies 0.71 eV higher by a hydrogen-like estimate.", "At a charge of +1, it has 1 O at 0.97 Å. At a charge of −1, it has 1 Si at 1.54 Å.", "H₂ is taken as no richer than at 1000 K and 1 bar, and all else is at 0 K. Steam and hydrogen's other gaseous compounds are counted only as solids at 0 K, so in a crystal that hydrogen reduces easily the true formation energy is higher. With the Fermi level less than 1.41 eV above the valence-band top its energy is below zero, so it would form until it had pushed the Fermi level back.", "The remaining notes are on the crystal's structure and ground state.", "Without spin–orbit coupling, a wide gap in r²SCAN of an oxide of Bi is typically within about 10% of the measured edge of absorption."]}, "run_times": {"this_property": ["Our DFT code, HSE06 single point (16 atoms, 24 k-points): 20 s on 16 vCPUs (AMD EPYC).", "Our DFT code, r²SCAN single point with band energies (16 atoms, 100 k-points, bands at 4 k-points): 19 s on 4 vCPUs (AMD EPYC).", "Our DFT code, r²SCAN DFPT Γ-point phonons, permittivity and Born charges with their ground state (16 atoms, 36 k-points, 36-point k-mesh for the density and further k-points of its own for the field's response): 72 s on 4 vCPUs (AMD EPYC 9R05).", "Our DFT code, r²SCAN DFPT Γ-point phonons with their ground state (16 atoms, 200 k-points): 54 s on 16 vCPUs (AMD EPYC).", "pydefect, finite-size charge corrections, 11 runs: 2 to 4 s each on 4 vCPUs, summing to 31 s.", "Its runs, timed or not, include those on the perfect crystal, and any on an element, but not those behind its hull of competing phases."]}}